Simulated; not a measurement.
{"formula": "MgNbRh2", "space_group": "I4/mmm", "property": "electric field gradients and quadrupole couplings", "method": {"name": "r²SCAN", "program": "dft", "known_error": "In our tests on 74 crystals, 83 quadrupole couplings of various elements lay typically 10% from the measured ones, and within 25% four times in five, though small ones can be far off."}, "notes": ["The gradients are for atoms at rest. Vzz is the tensor's principal value of largest size. A coupling is the size of eQVzz/h, for the isotope's tabulated quadrupole moment Q (Stone, IAEA, INDC(NDS)-0833, 2021)."], "caution": "Some of these results are doubtful; see the notes after them.", "structure": {"cell": {"a": 4.249, "c": 6.775}, "sites": [["Mg", "2a", 0, 0, 0], ["Nb", "2b", 0, 0, 0.5], ["Rh", "4d", 0, 0.5, 0.25]], "relaxed_in": "r²SCAN", "starting_structure": "a calculated one from the Open Quantum Materials Database"}, "values": {"sites": {"Mg": {"Vzz_1e21_V_per_m2": -0.11, "asymmetry": 0.0, "isotope": "25Mg", "quadrupole_coupling_size_MHz": 0.514, "highest_NQR_line_MHz": 0.154}, "Nb": {"Vzz_1e21_V_per_m2": -1.24, "asymmetry": 0.0, "Vzz_axis": "along c", "isotope": "93Nb", "quadrupole_coupling_size_MHz": 9.56, "highest_NQR_line_MHz": 1.59}, "Rh": {"Vzz_1e21_V_per_m2": 0.59, "asymmetry": 0.0}}}, "ground_state": {"method": "r²SCAN", "program": "dft", "energy_above_hull_meV_per_atom": 13, "magnetic_order": "none"}, "notes_on_the_results": {"notes": ["By Löwdin's projections, Nb's d orbitals hold 4.25 electrons, and dxy + dx²−y² − (dxz + dyz)/2 − dz² is +0.05, with z along the axis of Vzz. These counts move charge from anions to cations, so they compare only between sites with like neighbours, and to about 0.03 electron. A positive imbalance makes Vzz more positive, but uneven p orbitals, which aren't counted, often outweigh it.", "At Mg and Rh, a coarser mesh of k-points may change the gradient by up to a quarter, or by 0.04 × 10²¹ V/m² where it is small.", "The remaining notes are on the crystal's structure and ground state.", "Learned potentials relaxed some other structures of this formula and put them higher, and DFT didn't calculate them, so one may still be lower."]}, "run_times": {"this_property": ["r²SCAN single point with electric field gradients (4 atoms, 26×26×26 k-mesh): 10 s on 16 vCPUs (AMD EPYC).", "r²SCAN single point with electric field gradients (4 atoms, 19×19×19 k-mesh): 23 s on 4 vCPUs (AMD EPYC).", "r²SCAN single point (4 atoms, 3,456 k-points): 12 s on 4 vCPUs (AMD EPYC).", "Together these used 5.0 vCPU-minutes."]}}